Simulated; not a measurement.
{"formula": "Sr2Au5Ga3", "space_group": "Ibam", "property": "electric field gradients and quadrupole couplings", "method": {"name": "r²SCAN", "program": "dft", "known_error": "These runs use's own PAW data, which differ from the ground state's."}, "notes": ["The gradients are for atoms at rest. Vzz is the tensor's principal value of largest size. A coupling is the size of eQVzz/h, for the isotope's tabulated quadrupole moment Q (Stone, IAEA, INDC(NDS)-0833, 2021). A site's number counts its element's sites in the structure's order.", "Spin–orbit coupling is left out, which can move the gradients at and beside Au. In our tests it moved some heavy elements' by next to nothing, and Bi's in Bi₂Se₃ by over half."], "caution": "Some of these results are doubtful; see the notes after them.", "structure": {"cell": {"a": 10.624, "b": 12.693, "c": 6.426}, "sites": [["Sr", "8j", 0.2345, 0.1338, 0], ["Au", "4a", 0, 0, 0.25], ["Au", "8g", 0, 0.2673, 0.25], ["Au", "8j", 0.1572, 0.3997, 0], ["Ga", "4b", 0.5, 0, 0.25], ["Ga", "8j", 0.1081, 0.8654, 0]], "relaxed_in": "r²SCAN", "starting_structure": "a calculated one from the Alexandria database"}, "values": {"sites": {"Sr": {"Vzz_1e21_V_per_m2": 0.66, "asymmetry": 0.78, "isotope": "87Sr", "quadrupole_coupling_size_MHz": 4.89, "highest_NQR_line_MHz": 0.773}, "Au1": {"Vzz_1e21_V_per_m2": 19.6, "asymmetry": 0.19, "Vzz_axis": "along a", "isotope": "197Au", "quadrupole_coupling_size_MHz": 259, "highest_NQR_line_MHz": 130}, "Au2": {"Vzz_1e21_V_per_m2": 8.34, "asymmetry": 0.26, "Vzz_axis": "at 68° to its shortest bond (to Ga)", "isotope": "197Au", "quadrupole_coupling_size_MHz": 110, "highest_NQR_line_MHz": 55.8}, "Au3": {"Vzz_1e21_V_per_m2": 14.6, "asymmetry": 0.89, "Vzz_axis": "at 86° to its shortest bond (to Ga)", "isotope": "197Au", "quadrupole_coupling_size_MHz": 193, "highest_NQR_line_MHz": 108}, "Ga1": {"Vzz_1e21_V_per_m2": -4.45, "asymmetry": 0.0, "isotope": "69Ga", "quadrupole_coupling_size_MHz": 18.4, "highest_NQR_line_MHz": 9.21}, "Ga2": {"Vzz_1e21_V_per_m2": -2.32, "asymmetry": 0.53, "isotope": "69Ga", "quadrupole_coupling_size_MHz": 9.59, "highest_NQR_line_MHz": 5.01}}}, "ground_state": {"method": "r²SCAN", "program": "dft", "energy_above_hull_meV_per_atom": 7, "magnetic_order": "none"}, "notes_on_the_results": {"notes": ["At Au2, a coarser mesh of k-points changes the gradient by 6%.", "By Löwdin's projections in the DFT code, Au1's d orbitals hold 9.62 electrons, and dxy + dx²−y² − (dxz + dyz)/2 − dz² is −0.03, with z along the axis of Vzz; Au2's d orbitals hold 9.67 electrons, and dxy + dx²−y² − (dxz + dyz)/2 − dz² is −0.03, with z along the axis of Vzz; Au3's d orbitals hold 9.63 electrons, and dxy + dx²−y² − (dxz + dyz)/2 − dz² is −0.05, with z along the axis of Vzz. These counts move charge from anions to cations, so they compare only between sites with like neighbours, and to about 0.03 electron. A positive imbalance makes Vzz more positive, but uneven p orbitals, which aren't counted, often outweigh it.", "The gradient at Au1, Au2 and Au3 is less sure than the known error says. Those of linear gold(I) were 11 to 38% too small, and those of square-planar gold(III) up to 1.9 mm/s off, most of all where the measured one is near zero.", "At Sr, Ga1 and Ga2, a coarser mesh of k-points may change the gradient by up to a quarter, or by 0.04 × 10²¹ V/m² where it is small.", "Where the asymmetry is near 1, Vzz's sign and axis say little."]}, "run_times": {"this_property": ["r²SCAN single point with electric field gradients (20 atoms, 500 k-points): 70 s on 16 vCPUs (Intel Xeon).", "r²SCAN single point with electric field gradients on a coarser k-mesh as a check (20 atoms, 256 k-points): 3.2 min on 4 vCPUs (Intel Xeon).", "r²SCAN single point (20 atoms, 256 k-points): 39 s on 16 vCPUs (AMD EPYC).", "Together these used 42 vCPU-minutes."]}}